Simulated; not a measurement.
{"formula": "NbFeGe", "space_group": "Pnma", "property": "orbital make-up of the electronic states", "method": {"name": "r²SCAN, with Löwdin's projections of the states", "program": "our DFT code", "known_error": "In our tests on 61 crystals, our DFT code and VASP agreed within 0.05 eV on a centre and 1 point on a share nine times in ten, but another choice of orbitals often changes a share by 10 to 60% of itself, and typically moves a centre by 0.1 eV, or by 0.3 for an early metal's d and 0.7 for a metal's p."}, "notes": ["Our DFT code projects the states on free atoms' orbitals, made orthogonal by Löwdin's method, and our own script averages over energy, so counts and shares are approximate.", "A shell's centre is the mean energy of the middle 80% of its filled states, over all its element's atoms, and its marks are the means around their 10% and 90% points. Its count includes its share of the bonds, so a formally empty shell has one too.", "Energies are from the Fermi level, and states are counted down to −12 eV, or −17 for Nb 4d, Ge 4s and Ge 4p. A shell may have gaps between its marks, so its centre is a mean and needn't be a level. Weight in a distant band can pull a mark far out, and the centre too.", "Densities of states are of both spins, and are converged to about 5%, except beside narrow peaks and in dips. Those at the Fermi level are averaged over about 0.1 eV, so beside a steep edge they take in its tail.", "The rest of the states lies in shells that aren't named, such as most elements' outer s, or in no orbital, as between the atoms. Most metals' empty p shells aren't projected on, so their neighbours' counts and shares take in part of that weight.", "The remaining notes are on the crystal's structure and ground state.", "r²SCAN puts the magnetic metals Cr, Fe and Co too low in energy beside many of their compounds, so one that has been made can seem unstable, most of all where that element is among its competing phases.", "r²SCAN can give a metal moments that are too large, or that the real one lacks, and can choose the wrong order."], "values": {"filled_shells": {"Nb 4d": {"electrons_per_atom": 4.4, "centre_eV": -2.65, "lower_mark_eV": -6.5, "upper_mark_eV": -0.6}, "Fe 3d": {"electrons_per_atom": 6.7, "centre_eV": -2.93, "lower_mark_eV": -4.8, "upper_mark_eV": -1.0}, "Ge 4s": {"electrons_per_atom": 1.3, "centre_eV": -10.02, "lower_mark_eV": -11.0, "upper_mark_eV": -6.7}, "Ge 4p": {"electrons_per_atom": 3.1, "centre_eV": -4.02, "lower_mark_eV": -6.0, "upper_mark_eV": -1.7}}, "states_at_the_fermi_level_per_eV_per_atom": 0.47, "mean_states_per_eV_per_atom_in_ranges_from_the_fermi_level": {"−1.5 to 0 eV": 0.61, "−0.3 to 0 eV": 0.4, "0 to 0.3 eV": 0.5, "0 to 1.5 eV": 0.82}, "shares_at_the_fermi_level_percent": {"Nb 4d": 47, "Fe 3d": 42, "Ge 4p": 7, "Ge 4s": 1, "the rest": 4}, "states_at_the_fermi_level_per_eV_per_atom_of_its_element": {"Nb 4d": 0.65, "Fe 3d": 0.58, "Ge 4s": 0.01, "Ge 4p": 0.095}}, "structure": {"cell": {"a": 6.439, "b": 3.583, "c": 7.673}, "sites": [["Nb", "4c", 0.0393, 0.25, 0.1642], ["Fe", "4c", 0.1325, 0.25, 0.5596], ["Ge", "4c", 0.2604, 0.25, 0.8637]], "relaxed_in": "r²SCAN", "starting_structure": "a calculated one from the Open Quantum Materials Database"}, "ground_state": {"method": "r²SCAN", "program": "our DFT code", "energy_above_hull_meV_per_atom": 10, "magnetic_order": "antiferromagnetic"}, "notes_on_the_results": {"notes": ["Within 1.5 eV of the Fermi level the density of states, per eV and atom and averaged over about 0.1 eV, is highest (1.21) at +1.35 eV. Within 1.5 eV of the Fermi level it is lowest (0.39) at −0.15 eV.", "The remaining notes are on the crystal's structure and ground state.", "The crystal lies 10 meV per atom above another structure of this formula, one from our own calculations in space group P4/nmm."]}, "run_times": {"this_property": ["Our DFT code, r²SCAN single point with density of states (12 atoms, 300 k-points, 1,620-point k-mesh for the density of states, spin-polarised): 1.8 min on 16 vCPUs (AMD EPYC)."]}}